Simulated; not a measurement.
{"series": "Crystals of M(C13H14)(OMe)(Me) (C13H14 is CC(C)(c1ccc[cH-]1)c1ccc[cH-]1; OMe is C[O-]; Me is [CH3-])", "what_changes": "the metal M, or the crystal's form", "about": "These values are gathered from the members' own records, and the series may have further members that aren't given here. A pair of members is compared in the methods that have both. The methods disagree on it if two put it in opposite orders, each by more than any stated margin, and it's otherwise too close to tell if one is within that margin. Signs are counted likewise. A percentage is null where the mean size is within the margin. Agreement between methods doesn't show that they're right.", "quantities": [{"quantity": "the static energy of sublimation, in kJ/mol", "methods_and_checks": ["Plane-wave PAW DFT in VASP 6.6.1, at 520 eV, without spin–orbit coupling. rev-vdW-DF2 relaxed the crystal, with its cell and in its starting symmetry unless a mode at Γ proved clearly unstable, and the free molecule. r²SCAN-D4, r²SCAN+rVV10 and, in all but the dearest crystals, PBE0-D4 are single points on those structures. The compound is taken to stay this crystal and to evaporate whole: melting, other crystal forms, the loss of a ligand and decomposition weren't calculated, so a value doesn't show that it can be sublimed. In a check against measurements, rev-vdW-DF2 met our marks for enthalpies and temperatures, but missed our mark for changes between like compounds. They're mostly halides, carbonyls, cyclopentadienyls and β-diketonates, with no amide or alkoxide. Some vibrations, single points and gases' shapes were redone after its first scores. On 69 measured crystals the enthalpy's mean error was 13% in rev-vdW-DF2, 13% in r²SCAN-D4, 19% in r²SCAN+rVV10 and 11% in PBE0-D4, with biases of +8%, +3%, +17% and +3%. Part of that is the measurements', as two of one compound differ by 13% on average, in the 39 that have several. In rev-vdW-DF2 the change between 92 like pairs was off by 14 kJ/mol (81% of its mean size), with the right sign in 40 of the 53 changes of 10 kJ/mol or more. On 29, the kelvins at which a measured pressure is reached were off by 8%, 12%, 8% and 12%, in that order of methods, and the pressures by a mean 1.0, 1.6, 1.0 and 1.7 powers of ten. For the 16 metal-organics, hypothetical packings included, log10 of the calculated pressure over the measured one averaged +1.2, +1.9, +0.1 and +2.4, and 9 M(acac)3's entropies of sublimation were 12 to 20% too high, which r²SCAN+rVV10's high enthalpies offset. Hypothetical packings were off by 24% in 25 enthalpies and 15% in 6 temperatures, in rev-vdW-DF2. The worst temperature, ZrBr4's, was off by -44%."], "members": [{"member": "Ti(C13H14)(OMe)(Me) in P2_1/c, hypothetical, packed as its analogue in COD 7202225", "rev-vdW-DF2": 112.6, "r²SCAN-D4": 99.8, "r²SCAN+rVV10": 118.1, "PBE0-D4": 94.2}, {"member": "Zr(C13H14)(OMe)(Me) in P2_1/c, COD 7202225", "note": "Free Zr(C13H14)(OMe)(Me) has 1 mode under 15 cm⁻¹ in size. Unless it's only a group's turning, such a mode swings too far in the harmonic model, and each may overstate the pressure two to four times.", "rev-vdW-DF2": 110.4, "r²SCAN-D4": 96.7, "r²SCAN+rVV10": 115.6, "PBE0-D4": 92.4}, {"member": "Hf(C13H14)(OMe)(Me) in P2_1/c, hypothetical, packed as its analogue in COD 7202225", "rev-vdW-DF2": 112.3, "r²SCAN-D4": 97.9, "r²SCAN+rVV10": 117.3, "PBE0-D4": 93.8}], "agreement": {"margin": 2.0, "all methods": {"on_each_member's_sign": {"agree": 3, "disagree": 0}, "on_each_pair's_order": {"agree": 0, "disagree": 0, "too_close_to_tell": 3}}, "r²SCAN-D4 against rev-vdW-DF2": {"on_each_member's_sign": {"agree": 3, "disagree": 0}, "on_each_pair's_order": {"agree": 1, "disagree": 0, "too_close_to_tell": 2}, "mean_difference": -13.6, "mean_absolute_difference_as_percent_of_the_mean_size": 12.2, "mean_absolute_difference_in_changes_between_members_as_percent_of_their_mean_size": null}, "r²SCAN+rVV10 against rev-vdW-DF2": {"on_each_member's_sign": {"agree": 3, "disagree": 0}, "on_each_pair's_order": {"agree": 1, "disagree": 0, "too_close_to_tell": 2}, "mean_difference": 5.23, "mean_absolute_difference_as_percent_of_the_mean_size": 4.7, "mean_absolute_difference_in_changes_between_members_as_percent_of_their_mean_size": null}, "PBE0-D4 against rev-vdW-DF2": {"on_each_member's_sign": {"agree": 3, "disagree": 0}, "on_each_pair's_order": {"agree": 0, "disagree": 0, "too_close_to_tell": 3}, "mean_difference": -18.3, "mean_absolute_difference_as_percent_of_the_mean_size": 16.4, "mean_absolute_difference_in_changes_between_members_as_percent_of_their_mean_size": null}}}, {"quantity": "the temperature at which the crystal's vapour pressure is 133 Pa, in K", "methods_and_checks": ["Plane-wave PAW DFT in VASP 6.6.1, at 520 eV, without spin–orbit coupling. rev-vdW-DF2 relaxed the crystal, with its cell and in its starting symmetry unless a mode at Γ proved clearly unstable, and the free molecule. r²SCAN-D4, r²SCAN+rVV10 and, in all but the dearest crystals, PBE0-D4 are single points on those structures. The compound is taken to stay this crystal and to evaporate whole: melting, other crystal forms, the loss of a ligand and decomposition weren't calculated, so a value doesn't show that it can be sublimed. Every method shares rev-vdW-DF2's harmonic vibrations. The crystal has no thermal expansion or disorder, which overstates the entropy of sublimation and the pressure. The gas is ideal, with one conformer and any mirror image. Above its melting point the real pressure is the liquid's, which is lower. In a check against measurements, rev-vdW-DF2 met our marks for enthalpies and temperatures, but missed our mark for changes between like compounds. They're mostly halides, carbonyls, cyclopentadienyls and β-diketonates, with no amide or alkoxide. Some vibrations, single points and gases' shapes were redone after its first scores. On 69 measured crystals the enthalpy's mean error was 13% in rev-vdW-DF2, 13% in r²SCAN-D4, 19% in r²SCAN+rVV10 and 11% in PBE0-D4, with biases of +8%, +3%, +17% and +3%. Part of that is the measurements', as two of one compound differ by 13% on average, in the 39 that have several. In rev-vdW-DF2 the change between 92 like pairs was off by 14 kJ/mol (81% of its mean size), with the right sign in 40 of the 53 changes of 10 kJ/mol or more. On 29, the kelvins at which a measured pressure is reached were off by 8%, 12%, 8% and 12%, in that order of methods, and the pressures by a mean 1.0, 1.6, 1.0 and 1.7 powers of ten. For the 16 metal-organics, hypothetical packings included, log10 of the calculated pressure over the measured one averaged +1.2, +1.9, +0.1 and +2.4, and 9 M(acac)3's entropies of sublimation were 12 to 20% too high, which r²SCAN+rVV10's high enthalpies offset. Hypothetical packings were off by 24% in 25 enthalpies and 15% in 6 temperatures, in rev-vdW-DF2. The worst temperature, ZrBr4's, was off by -44%."], "members": [{"member": "Zr(C13H14)(OMe)(Me) in P2_1/c, COD 7202225", "note": "Free Zr(C13H14)(OMe)(Me) has 1 mode under 15 cm⁻¹ in size. Unless it's only a group's turning, such a mode swings too far in the harmonic model, and each may overstate the pressure two to four times.", "rev-vdW-DF2": 375.0, "r²SCAN-D4": 327.0, "r²SCAN+rVV10": 394.0, "PBE0-D4": 311.0}, {"member": "Hf(C13H14)(OMe)(Me) in P2_1/c, hypothetical, packed as its analogue in COD 7202225", "rev-vdW-DF2": 386.0, "r²SCAN-D4": 334.0, "r²SCAN+rVV10": 404.0, "PBE0-D4": 319.0}], "agreement": {"margin": 5.0, "all methods": {"on_each_member's_sign": {"agree": 2, "disagree": 0}, "on_each_pair's_order": {"agree": 1, "disagree": 0}}, "r²SCAN-D4 against rev-vdW-DF2": {"on_each_member's_sign": {"agree": 2, "disagree": 0}, "on_each_pair's_order": {"agree": 1, "disagree": 0}, "mean_difference": -50.0, "mean_absolute_difference_as_percent_of_the_mean_size": 13.1, "mean_absolute_difference_in_changes_between_members_as_percent_of_their_mean_size": 36.4}, "r²SCAN+rVV10 against rev-vdW-DF2": {"on_each_member's_sign": {"agree": 2, "disagree": 0}, "on_each_pair's_order": {"agree": 1, "disagree": 0}, "mean_difference": 18.5, "mean_absolute_difference_as_percent_of_the_mean_size": 4.9, "mean_absolute_difference_in_changes_between_members_as_percent_of_their_mean_size": 9.1}, "PBE0-D4 against rev-vdW-DF2": {"on_each_member's_sign": {"agree": 2, "disagree": 0}, "on_each_pair's_order": {"agree": 1, "disagree": 0}, "mean_difference": -65.5, "mean_absolute_difference_as_percent_of_the_mean_size": 17.2, "mean_absolute_difference_in_changes_between_members_as_percent_of_their_mean_size": 27.3}}}]}